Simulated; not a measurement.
{"formula": "Sr2Pd3Zn4Al", "space_group": "P-4m2", "property": "plasma frequency and Fermi velocity", "method": {"name": "r²SCAN", "program": "The DFT code and BoltzTraP2 26.3.1", "known_error": "In our tests on 28 metals, its plasma frequencies missed the measured ones by 13% in the median and were mostly too high, most of all in the magnets Fe and FeSn, at 1.7 and 2.6 times the measured."}, "notes": ["BoltzTraP2 interpolated the bands from 270 irreducible k-points. The sums over the Fermi surface are at 300 K, without spin–orbit coupling. The plasma frequency is Drude's, unscreened. All electrons are taken to have one mean free path λ, which isn't calculated. Correlations that make electrons heavier are left out."], "values": {"plasma_frequency_eV": 4.94, "rms_fermi_velocity_1e5_m_per_s": 6.71, "resistivity_times_mean_free_path_1e-16_ohm_m2": 14.3, "lowest_plasma_frequency_eV": 4.12, "highest_plasma_frequency_eV": 5.3, "resistivity_times_mean_free_path_along_best_axis_1e-16_ohm_m2": 12.3, "resistivity_times_mean_free_path_along_worst_axis_1e-16_ohm_m2": 21.1}, "structure": {"cell": {"a": 4.23, "c": 11.087}, "sites": [["Sr", "2g", 0, 0.5, 0.2552], ["Pd", "1a", 0, 0, 0], ["Pd", "2g", 0, 0.5, 0.6302], ["Zn", "1c", 0.5, 0.5, 0.5], ["Zn", "1d", 0, 0, 0.5], ["Zn", "2g", 0, 0.5, 0.8635], ["Al", "1b", 0.5, 0.5, 0]], "relaxed_in": "r²SCAN", "starting_structure": "a calculated one from the Alexandria database"}, "ground_state": {"method": "r²SCAN", "program": "dft", "energy_above_hull_meV_per_atom": 75, "magnetic_order": "none"}, "notes_on_the_results": {"notes": ["The plasma frequency is 5.30 eV in the ab plane and 4.12 along c, with a root mean square of 4.94. On their own k-mesh, these sums have 0.41 states per eV and atom at the Fermi level.", "The resistivity times λ is 12.3 × 10⁻¹⁶ Ω m² in the ab plane and 21.1 along c, with a harmonic mean of 14.3."]}, "run_times": {"this_property": ["r²SCAN single point with band energies (10 atoms, 256 k-points, bands at 50 k-points): 26 s on 4 vCPUs (Intel Xeon).", "r²SCAN single point with band energies, 4 runs (10 atoms, 256 k-points): from 10 s (bands at 270 k-points) to 40 s (bands at 320 k-points) on 16 vCPUs, summing to 1.7 min.", "BoltzTraP2, band interpolation and Boltzmann transport, 3 runs (10 atoms, 10 bands): from 7 s (50 irreducible k-points) to 10 s (270 irreducible k-points) on 4 vCPUs (Intel Xeon), summing to 26 s.", "Together these used 31 vCPU-minutes."]}}